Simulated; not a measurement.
{"formula": "LaGe2", "space_group": "I4_1/amd", "property": "vacancy", "of": {"defect": "La vacancy", "charge": 0}, "method": {"name": "r²SCAN supercell, relaxed in a fixed cell", "program": "dft", "known_error": "In 25 pure metals the vacancy's energy was 0.3 eV from the measured one on average and up to 1.1 eV off; no alloy or metallic compound was checked, and of magnetic compounds only two oxides, whose O vacancies were 0.3 and 0.9 eV too high."}, "notes": ["It is in a supercell of 54 atoms that repeats every 12.0 Å.", "Its cell was run without spin, so no moment was looked for.", "In the compound the chemical potential of La is at most its element's, and wherever it is lower, the vacancy costs less by as much."], "caution": "Some of these results are doubtful; see the notes after them.", "structure": {"origin_choice": 2, "cell": {"a": 4.322, "c": 15.504}, "sites": [["La", "4a", 0, 0.75, 0.125], ["Ge", "8e", 0, 0.25, 0.2932]], "relaxed_in": "r²SCAN", "starting_structure": "a calculated one from the Materials Project"}, "values": {"formation_energy_with_its_atom_put_in_its_element_eV": 3.95, "the_same_with_no_atom_moved_eV": 4.03, "element_as": "double hcp La (space group P6_3/mmc)", "change_of_net_moment_muB": null}, "ground_state": {"method": "r²SCAN", "program": "dft", "energy_above_hull_meV_per_atom": 16, "magnetic_order": "none"}, "notes_on_the_results": {"notes": ["The energy with no atom moved is rough, since it adds the gain by relaxing as found on the relaxation's coarser k-points.", "Relaxing moves the nearest atoms: 12 Ge by 0.03 Å inwards on average.", "The final run's finer k-points raised the vacancy's energy by 0.11 eV, which is included. A learned potential (PET-OMat) gave DFT its first guess, and found no other low minimum by pushing the atoms around this vacancy."]}, "run_times": {"this_property": ["The learned potential PET-OMat, relaxations of a supercell with a vacancy (53 atoms, 1 defect position): 46 s on 16 vCPUs (AMD EPYC).", "r²SCAN relaxation in a fixed cell, 2 runs (16 k-points): 27 s (54 atoms, 3 steps) and 29 s (53 atoms, 4 steps) on 16 vCPUs (AMD EPYC).", "r²SCAN single point, 2 runs (6 atoms): 6 s (144 k-points) and 15 s (1,125 k-points) on 4 vCPUs (AMD EPYC).", "r²SCAN single point, 2 runs (53 atoms): 19 s (16 k-points) and 86 s (5×5×5 k-mesh) on 16 vCPUs (AMD EPYC).", "Together these used 57 vCPU-minutes.", "Its runs, timed or not, include those on the perfect crystal, but not any shared ones behind its element's energy."]}}